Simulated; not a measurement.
{"formula": "C12H16O2", "space_group": "P-1", "property": "refractive index and optical absorption", "method": {"name": "r²SCAN+rVV10 by independent particles, moved to HSE06's gap, without excitons, local fields, phonons or spin–orbit coupling", "program": "dft", "known_error": "In our tests on three crystals of molecules or rare-gas atoms the refractive index was 6 to 9% too high, partly because their relaxed cells are denser than the measured ones."}, "notes": ["Local fields, which are strong in a molecule or a molecular ion, would lower the index most along its bonds, and can halve the birefringence, though they hardly changed a carbonate's.", "The onsets rest on HSE06's gap, which is too narrow in such crystals, and leave out excitons, which lower a real edge and so take back much of that error, or reverse it. In our two tests, that gap lay 0.3 and 0.4 eV above the measured edge of absorption.", "Coordinates of k are in the reciprocal axes of the conventional cell.", "The remaining notes are on the crystal's structure and ground state.", "In a crystal of molecules, the gap in r²SCAN+rVV10 was typically 35 to 45% narrower than by G₀W₀ in our tests."], "caution": "Some of these results are doubtful; see the notes after them.", "structure": {"cell": {"a": 6.262, "b": 6.733, "c": 12.61, "alpha": 74.24, "beta": 77.62, "gamma": 68.33}, "sites": [["C", "2i", 0.0168, 0.2092, 0.0764], ["C", "2i", 0.0295, 0.7177, 0.6675], ["C", "2i", 0.0409, 0.5523, 0.7806], ["C", "2i", 0.0892, 0.8732, 0.7201], ["C", "2i", 0.1208, 0.9452, 0.2454], ["C", "2i", 0.1421, 0.6906, 0.8269], ["C", "2i", 0.1939, 0.1983, 0.3834], ["C", "2i", 0.1984, 0.3316, 0.7582], ["C", "2i", 0.2169, 0.0195, 0.1266], ["C", "2i", 0.2404, 0.599, 0.5909], ["C", "2i", 0.2721, 0.3566, 0.6343], ["C", "2i", 0.3909, 0.5831, 0.8503], ["H", "2i", 0.0742, 0.3289, 0.0108], ["H", "2i", 0.0815, 0.8537, 0.9603], ["H", "2i", 0.1234, 0.4605, 0.1721], ["H", "2i", 0.1894, 0.0707, 0.4584], ["H", "2i", 0.148, 0.3123, 0.6036], ["H", "2i", 0.2201, 0.3329, 0.406], ["H", "2i", 0.2115, 0.6567, 0.5038], ["H", "2i", 0.2256, 0.937, 0.6716], ["H", "2i", 0.2908, 0.8846, 0.0833], ["H", "2i", 0.3441, 0.1311, 0.3254], ["H", "2i", 0.3629, 0.0692, 0.1307], ["H", "2i", 0.3959, 0.629, 0.5987], ["H", "2i", 0.4029, 0.4534, 0.9256], ["H", "2i", 0.4454, 0.2449, 0.615], ["H", "2i", 0.4515, 0.7055, 0.8646], ["H", "2i", 0.5073, 0.5095, 0.7831], ["O", "2i", 0.202, 0.7685, 0.3058], ["O", "2i", 0.2514, 0.1619, 0.8272]], "relaxed_in": "r²SCAN+rVV10", "starting_structure": "a measured one from the Crystallography Open Database"}, "values": {"refractive_index_at_long_wavelengths": 1.64, "electronic_permittivity": 2.69, "refractive_index_at_589_nm": 1.65, "refractive_index_at_589_nm_by_polarisation": {"at 5° from a": 1.6, "at 22° from c": 1.65, "at 39° from b": 1.71}, "birefringence_at_long_wavelengths": 0.107, "birefringence_at_589_nm": 0.114, "abbe_number": 60, "onset_of_direct_absorption_at_1_per_μm_eV": 5.54, "onset_above_band_gap_eV": 0.68, "onset_of_direct_absorption_at_10_per_μm_eV": 6.81, "direct_absorption_at_589_nm_per_μm": 0, "efficiency_of_an_ideal_solar_cell_0.5_μm_thick_by_direct_absorption_percent": 0.0}, "ground_state": {"method": "r²SCAN+rVV10", "program": "dft", "energy_above_hull_meV_per_atom": 152, "magnetic_order": "none"}, "notes_on_the_results": {"notes": ["Every transition is moved up by 1.31 eV, which makes the least direct gap 4.93 eV, as in HSE06. The band gap in HSE06 is 4.86 eV, and without phonons nothing is absorbed between the two.", "The transition across r²SCAN+rVV10's least direct gap, at the zone-boundary point k = (0.5, 0, 0), is forbidden or nearly so: its Kane energy 2|p|²/m is under 0.01 eV. The first transition at that point whose mean Kane energy is 1 eV or more lies 2.04 eV higher.", "Direct absorption that is under 1 per μm, but can still matter in a thick piece, begins at the least direct gap of 4.93 eV.", "Some polarisation reaches 1 per μm at 5.07 eV, but from 6.01 to 6.23 eV none does, and only at 6.38 eV do they all. The first polarisation lies nearly perpendicular to the ab plane and the last at 33° from c, 37° apart. In between, the strongest absorption falls back to 0.00 per μm, at 6.11 eV.", "Up to 12 eV, the mean ε₂, smoothed by 0.1 eV, has peaks of 1.2 at 7.2 eV and 1.6 at 9.0 eV.", "A weaker band lies below the main absorption, and the onset at 1 per μm may be either's.", "The remaining notes are on the crystal's structure and ground state.", "Its volume ends 6% smaller than in the measured structure from which it began. The calculation leaves out thermal and zero-point expansion."]}, "run_times": {"this_property": ["HSE06 single point with band energies (60 atoms, 18 k-points, bands at 6 k-points): 26 s on 16 vCPUs (AMD EPYC).", "r²SCAN+rVV10 single point with independent-particle optics (60 atoms, 40 k-points, 20-point k-mesh for the optics, 203 bands, k·p interpolation between the k-points): 43 s on 16 vCPUs (AMD EPYC).", "r²SCAN+rVV10 single point with independent-particle optics (60 atoms, 40 k-points, 1 k-point for the optics, 85 empty bands): 25 s on 16 vCPUs (AMD EPYC).", "Together these used 25 vCPU-minutes."]}}